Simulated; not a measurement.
{"formula": "Be2(BO3)Br", "space_group": "R-3c", "property": "band gap", "method": {"name": "HSE06, without phonons or spin–orbit coupling, but for the values that name the coupling", "program": "dft"}, "notes": ["The change that spin–orbit coupling makes to the gap is from HSE06 made self-consistent with it."], "structure": {"cell": {"a": 4.438, "c": 33.021}, "sites": [["Be", "12c", 0, 0, 0.0698], ["B", "6a", 0, 0, 0.25], ["O", "18e", 0.309, 0, 0.25], ["Br", "6b", 0, 0, 0]], "relaxed_in": "r²SCAN", "starting_structure": "a calculated one, made by putting other elements into a structure from the Materials Project or the Crystallography Open Database and relaxing it with the learned potential PET-OMat"}, "values": {"band_gap_eV": 6.28, "gap_type": "direct", "valence_top_at": "Γ", "conduction_bottom_at": "Γ", "least_direct_gap_eV": 6.28, "band_gap_with_spin_orbit_eV": 6.11, "least_direct_gap_with_spin_orbit_eV": 6.11}, "ground_state": {"method": "r²SCAN", "program": "dft", "energy_above_hull_meV_per_atom": 0, "band_gap_eV": 5.59, "magnetic_order": "none"}, "notes_on_the_results": {"on_the_method": {"known_error": "In our tests on 19 crystals other than halides to which it gave over 6 eV, HSE06 missed the measured gap, mostly an edge of absorption, by 0.65 eV on average, and was usually too narrow."}}, "run_times": {"this_property": ["HSE06 single point with band energies (14 atoms, 49 k-points, bands at 3 k-points): 19 s on 16 vCPUs (Intel Xeon).", "r²SCAN+SOC single point with band energies (14 atoms, 49 k-points, with a search for the band edges over many further k-points): 9 s on 16 vCPUs (Intel Xeon).", "HSE06+SOC single point (14 atoms, 49 k-points): 24 s on 16 vCPUs (AMD EPYC).", "Together these used 14 vCPU-minutes."]}}